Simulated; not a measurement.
{"formula": "BaRuO3", "space_group": "R-3m", "property": "band gap", "method": {"name": "HSE06, without phonons or spin–orbit coupling", "program": "dft", "known_error": "In our one test on a magnet of a 4d or 5d metal HSE06's gap was about 2 eV wider than the measured one, and in 44 magnetic insulators of 3d metals it missed by 0.7 eV on average."}, "notes": ["HSE06's band edges were sought on its k-mesh, at points where the ground state's bands lie at or near their edges, and where its own levels pointed to a narrower gap. So a place that symmetry doesn't fix is usually taken from those bands, and is only rough.", "Coordinates of k are in the reciprocal axes of the conventional cell.", "The remaining notes are on the crystal's structure and ground state.", "A real form can lie above another if it is made at high pressure or temperature. DFT can also misrank two forms, as r²SCAN puts rutile above anatase, and hcp Co above bcc.", "r²SCAN can choose the wrong magnetic order, or give one to a crystal that really has none."], "caution": "Some of these results are doubtful; see the notes after them.", "structure": {"cell": {"a": 5.755, "c": 21.702}, "sites": [["Ba", "3a", 0, 0, 0], ["Ba", "6c", 0, 0, 0.2191], ["Ru", "3b", 0, 0, 0.5], ["Ru", "6c", 0, 0, 0.3837], ["O", "9e", 0.5, 0, 0], ["O", "18h", 0.1554, 0.8446, 0.5598]], "relaxed_in": "r²SCAN", "starting_structure": "a calculated one from the Materials Project"}, "values": {"band_gap_eV": 1.41, "gap_type": "indirect", "valence_top_at": "Γ", "conduction_bottom_at": "zone-boundary point k = (0.5, 0, 0.5)", "least_direct_gap_eV": 1.54, "least_direct_gap_at": "near k = (0.14, 0.14, 0)"}, "ground_state": {"method": "r²SCAN", "program": "dft", "energy_above_hull_meV_per_atom": 6, "band_gap_eV": 0.36, "magnetic_order": "antiferromagnetic"}, "notes_on_the_results": {"notes": ["HSE06 can hold up moments and open a false gap in a compound of a 4d or 5d metal that is really a metal, as many ruthenates and molybdates are.", "The remaining notes are on the crystal's structure and ground state.", "The crystal lies 6 meV per atom above another structure of this formula, one from the Materials Project in space group P6_3/mmc.", "The ground state leaves out spin–orbit coupling, which is strong on Ru, and can change or remove the moments, and with them the order and any gap."]}, "run_times": {"this_property": ["HSE06 single point with band energies (15 atoms, 49 k-points, bands at 2 k-points, spin-polarised): 4.8 min on 16 vCPUs (Intel Xeon)."]}}